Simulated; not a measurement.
{"formula": "TiMo2Cr2", "space_group": "Cmcm", "property": "Bader charges", "method": {"name": "r²SCAN, with Bader's analysis of the density", "program": "our DFT code", "known_error": "In our tests on over 100 crystals, our DFT code's and VASP's mean charges of an element differed by 0.01 e in the median, and by about 0.3 e at most, in perchlorates, where our DFT code's match a calculation with all the electrons."}, "notes": ["Sites are numbered by element in the order of the structure's list, and are given only where an element's atoms differ by 0.05 e or more.", "A Bader charge is not an oxidation state: in a salt it's usually smaller, and in an alloy it also counts how the atoms share the space.", "Our own script averages the atoms' charges, and gives any maximum of the density on a bond between two like atoms of a non-metal or metalloid to those atoms.", "Electrons between the atoms, as in an electride, count as an atom's unless the density has a maximum there.", "The remaining notes are on the crystal's structure and ground state.", "r²SCAN puts the magnetic metals Cr, Fe and Co too low in energy beside many of their compounds, so one that has been made can seem unstable, most of all where that element is among its competing phases.", "r²SCAN can give a metal moments that are too large, or that the real one lacks, and can choose the wrong order."], "values": {"mean_charges_e": {"Ti": 1.14, "Mo": -0.43, "Cr": -0.14}, "charges_of_unlike_sites_e": {"Mo1": -0.47, "Mo2": -0.38, "Cr1": -0.23, "Cr2": -0.06}, "mean_basin_volumes_Å3": {"Ti": 10.2, "Mo": 17.1, "Cr": 13.2}}, "structure": {"cell": {"a": 3.039, "b": 21.461, "c": 4.341}, "sites": [["Ti", "4c", 0, 0.1464, 0.25], ["Mo", "4c", 0, 0.7535, 0.25], ["Mo", "4c", 0, 0.95, 0.25], ["Cr", "4c", 0, 0.3522, 0.25], ["Cr", "4c", 0, 0.5469, 0.25]], "relaxed_in": "r²SCAN", "starting_structure": "a calculated one from the Alexandria database"}, "ground_state": {"method": "r²SCAN", "program": "our DFT code", "energy_above_hull_meV_per_atom": 171, "magnetic_order": "ferrimagnetic"}, "run_times": {"this_property": ["Our DFT code, r²SCAN single point with Bader charges (10 atoms, 720 k-points, spin-polarised): 98 s on 16 vCPUs (Intel Xeon)."]}}